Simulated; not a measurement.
{"film": "amorphous InGaZnO₄ (cooled at 270 K/ps)", "defect": "an oxygen vacancy", "method": "Plane-wave PAW DFT in VASP 6.6.1, with the potentials In_d, Ga_d_GW, Zn, O and H, at 450 eV, in a periodic amorphous cell of about 72 metal atoms, made self-consistent at the one k-point (¼, ¼, ¼). Each run begins with a rough one in PBEsol, which in a charged cell gives a BRMIX warning, as it starts from neutral atoms. Every run is a single point at a structure that r²SCAN relaxed in our DFT code, in a cell that a learned potential had quenched. A defect's structure is a minimum from a search about one site. It needn't be the lowest there, nor its charge the stable one. The cell has one defect for about 100 O, and a uniform background cancels any charge. Its O are matched to the perfect film's by the least movement, which also names any vacant site, and a distance from the defect is from the nearest of that site and its H. r²SCAN and LAK are meta-GGAs, and HSE06 is a screened hybrid. A quadrupole coupling, as NMR sees it, is C_Q = eQV_zz/h, where V_zz is the largest principal value in size of the electric field gradient at the nucleus, with the atoms at rest and no spin. η is that tensor's asymmetry, from 0 to 1, and near 1 the sign of C_Q means little. Q is 2.85783 for ²H, −25.58 for ¹⁷O, 772 for ¹¹⁵In, 107 for ⁷¹Ga and 122 for ⁶⁷Zn, in mb (Pyykkö, Mol. Phys. 116, 1328, 2018), the last good to 8%. The cores are frozen, so their polarisation is left out. The atoms described are any H, any hydroxyl's O, the nearest metal to any H on metal and, where electrons are trapped, the nearby metal or pair of metals whose spheres gain most s electrons in r²SCAN. Beside an H, those must also match the metals that hold the electrons in our DFT code. If that leaves no O or no metal, the most changed one is added, which is that within 4 Å whose 1s level the defect moves most, up or down. In, Ga and Zn count as bonded to O within 2.65, 2.35 and 2.5 Å, and to H within 2.45, 2.2 and 2.25, and H to O within 1.3.", "film's_making": "The film is modelled by 8 cubic, periodic and stoichiometric cells of 168 atoms, with no surface and no hydrogen of their own. A learned potential cooled each from a melt, at 270 K/ps from 1,900 to 700 K, at no pressure. r²SCAN relaxed the cells to zero pressure, though a cube keeps a shear stress of about 1 GPa, and aged them: it put a vacancy (neutral, and +2) or a proton at each O, or a hydride beside each metal atom, relaxed, undid that and relaxed again, and kept any form that was over 0.04 eV lower with no O–O or metal–metal bond. A wider search can still find lower ones. A sputtered or ALD film isn't made so, and its structure may differ.", "known_errors": "Against PySCF's r²SCAN with all electrons in 11 small molecules, the gradients at In, Ga and Zn were on average 10 to 12% too small with the usual potentials, and 2 to 4% with semicore ones, which free the next s and p shells. With either they were about 4% too small at O, and 3% too large at H. In four cells of amorphous InGaZnO₄, semicore potentials raised In's by 10%, Ga's by 9% and Zn's by 4%. No value here is corrected for that. In five defects' cells with the usual potentials, a cutoff of 600 eV or four k-points moved an element's in r²SCAN by under 1% on average. No larger cell was tried, and no second code has repeated a film.", "lab_check": "Against seven measured couplings of Zn, Ga and O in crystalline oxides and hydroxides, r²SCAN's median miss was 20%, which misses our bar of 15%, LAK's 20% and HSE06's 18%. r²SCAN's were 20 to 26% too small at three Ga, 43% at the one Zn, and up to 17% too large at three O. With semicore potentials, which we tried afterwards, its median miss was 18%. We found none at In or H, or in a film.", "series": "Quadrupole couplings: oxygen vacancies in amorphous InGaZnO₄ (cooled at 270 K/ps)", "cell": {"name": "cell 2, site 107", "atoms_with_no_defect": "In24 Ga24 Zn24 O96", "side_Å": 13.05, "film's_density_g/cm³": 5.75}, "charge": "+2", "metals_about_the_vacant_site_in_the_perfect_film": "In3Ga", "atoms_within_4_Å_of_the_defect_or_described_below,_by_their_numbers_in_this_cell,_xyz_in_Å": "the vacant site: 0.00 0.00 0.00; O 99: -1.28 1.36 0.92; In 9: -1.63 -0.73 1.26; O 133: -0.61 1.38 -1.69; In 7: 2.15 -0.18 -0.79; Ga 44: -0.95 -0.36 -2.08; O 112: -1.86 -1.31 -0.81; O 148: 2.13 0.61 1.10; O 105: 0.87 -1.00 -2.25; In 10: 0.65 1.91 1.77; O 117: -0.06 -0.39 2.80; O 155: 1.89 -2.11 -0.03; O 93: 2.16 1.78 -1.64; In 14: -1.83 2.76 -0.57; O 79: -0.93 -2.75 1.73; Ga 28: 0.70 2.26 -2.64; In 15: 2.17 -0.43 2.98; In 21: 1.18 -3.08 -1.74", "about_this_form": ["This form is a minimum in r²SCAN, but not in HSE06. Relaxing it in HSE06 in our DFT code led to another structure, with a move of 0.6 Å. All values here, HSE06's included, are at r²SCAN's structure.", "The perfect film here is a lower form of the cell, to which the search for this defect led."], "nuclei": [{"nucleus": "¹⁷O of atom 112", "is": "the most changed O within 4 Å", "neighbours_(and_how_many_O_each_metal_has)": "Ga at 1.83 Å (4 O), Ga at 1.87 Å (4 O), In at 2.16 Å (5 O)", "from_the_defect_Å": 2.41, "in_the_perfect_film": "Ga at 1.82 Å (4 O), Ga at 1.87 Å (5 O), In at 2.17 Å (6 O)", "moved_from_there_Å": 0.26, "in_the_perfect_film_in_r²SCAN": {"C_Q_MHz": 4.73, "η": 0.39}, "C_Q_MHz": {"r²SCAN": 5.73, "LAK": 5.3, "HSE06": 5.98}, "η": {"r²SCAN": 0.14, "LAK": 0.14, "HSE06": 0.13}}, {"nucleus": "¹¹⁵In of atom 7", "is": "the most changed metal within 4 Å", "neighbours": "O at 2.05, 2.09, 2.11, 2.13 and 2.16 Å; nearest metal Zn at 3.07 Å", "from_the_defect_Å": 2.3, "in_the_perfect_film": "O at 2.09, 2.11, 2.13, 2.15, 2.21 and 2.23 Å; nearest metal Zn at 3.05 Å", "moved_from_there_Å": 0.24, "in_the_perfect_film_in_r²SCAN": {"C_Q_MHz": -120, "η": 0.44}, "C_Q_MHz": {"r²SCAN": 289, "LAK": 286, "HSE06": 303}, "η": {"r²SCAN": 0.27, "LAK": 0.27, "HSE06": 0.28}}], "other_atoms_within_4_Å": {"columns": "the atom (and its neighbours), its distance from the defect in Å, C_Q in MHz in the perfect film in r²SCAN, the same here in r²SCAN, LAK and HSE06, and η here in r²SCAN", "rows": ["O 99 (In3, was In3Ga) 2.08 -3.73 5.99 5.70 6.25 0.48", "In 9 (5 O, was 6 O) 2.19 -237 -96 -94 -104 0.22", "O 133 (InGa2) 2.26 6.01 5.77 5.42 5.98 0.59", "Ga 44 (4 O, was 5 O) 2.32 14.0 23.1 23.3 24.2 0.28", "O 148 (In3Zn) 2.47 -2.45 2.89 2.62 3.14 0.18", "O 105 (In2GaZn) 2.61 -2.16 -1.10 -1.07 -1.15 0.53", "In 10 (6 O) 2.69 182 -152 -152 -158 0.54", "O 117 (In3Ga2, was In3Ga) 2.82 2.39 3.09 2.99 3.16 0.44", "O 155 (In3) 2.83 4.33 3.77 3.36 4.04 0.42", "O 93 (In2Ga) 3.25 -3.76 3.73 3.38 3.96 0.91", "In 14 (5 O) 3.36 259 -251 -246 -266 0.98", "O 79 (InGa2) 3.38 5.75 5.75 5.35 6.01 0.56", "Ga 28 (4 O) 3.54 15.5 -17.3 -17.4 -18.1 0.68", "In 15 (6 O) 3.70 -276 282 281 -295 0.98", "In 21 (5 O) 3.73 -237 -212 -208 -227 0.75"]}, "run_times": ["r²SCAN ground state, with core levels and field gradients, in VASP, 2 runs (167 to 168 atoms): 632 to 654 s each on 16 vCPUs (AMD EPYC).", "LAK ground state, with core levels and field gradients, in VASP (167 atoms): 992 s on 16 vCPUs (AMD EPYC).", "HSE06 ground state, with core levels and field gradients, in VASP (167 atoms): 3,088 s on 16 vCPUs (AMD EPYC)."]}